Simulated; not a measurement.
{"formula": "Nb3Ir2Se10", "space_group": "P-1", "property": "orbital make-up of the electronic states", "method": {"name": "r²SCAN+rVV10, with Löwdin's projections of the states", "program": "our DFT code", "known_error": "In our tests on 61 crystals, our DFT code and VASP agreed within 0.05 eV on a centre and 1 point on a share nine times in ten, but another choice of orbitals often changes a share by 10 to 60% of itself, and typically moves a centre by 0.1 eV, or by 0.3 for an early metal's d and 0.7 for a metal's p."}, "notes": ["Our DFT code projects the states on free atoms' orbitals, made orthogonal by Löwdin's method, and our own script averages over energy, so counts and shares are approximate.", "A shell's centre is the mean energy of the middle 80% of its filled states, over all its element's atoms, and its marks are the means around their 10% and 90% points. Its count includes its share of the bonds, so a formally empty shell has one too.", "Energies are from the Fermi level, and states are counted down to −12 eV, or −17 for Nb 4d and Se 4p. A shell may have gaps between its marks, so its centre is a mean and needn't be a level. Weight in a distant band can pull a mark far out, and the centre too.", "Densities of states are of both spins, and are converged to about 5%, except beside narrow peaks and in dips. Those at the Fermi level are averaged over about 0.1 eV, so beside a steep edge they take in its tail.", "The rest of the states lies in shells that aren't named, such as most elements' outer s, or in no orbital, as between the atoms. Most metals' empty p shells aren't projected on, so their neighbours' counts and shares take in part of that weight.", "These states are calculated without spin–orbit coupling, which would split Ir 5d and Se 4p."], "structure": {"cell": {"a": 5.857, "b": 7.239, "c": 8.834, "alpha": 109.62, "beta": 109.1, "gamma": 89.69}, "sites": [["Ir", "2i", 0.3712, 0.7943, 0.7918], ["Nb", "1a", 0, 0, 0], ["Nb", "2i", 0.1554, 0.3658, 0.3574], ["Se", "2i", 0.018, 0.9747, 0.6984], ["Se", "2i", 0.1956, 0.4425, 0.6932], ["Se", "2i", 0.229, 0.3518, 0.0897], ["Se", "2i", 0.4038, 0.8616, 0.0992], ["Se", "2i", 0.4092, 0.7317, 0.5036]], "relaxed_in": "r²SCAN+rVV10", "starting_structure": "a calculated one from the Materials Project"}, "values": {"filled_shells": {"Ir 5d": {"electrons_per_atom": 7.6, "centre_eV": -3.31, "lower_mark_eV": -5.3, "upper_mark_eV": -1.0}, "Nb 4d": {"electrons_per_atom": 4.0, "centre_eV": null, "lower_mark_eV": null, "upper_mark_eV": -0.6}, "Se 4p": {"electrons_per_atom": 4.3, "centre_eV": -3.31, "lower_mark_eV": -5.6, "upper_mark_eV": -1.0}}, "states_at_the_fermi_level_per_eV_per_atom": 0.3, "mean_states_per_eV_per_atom_in_ranges_from_the_fermi_level": {"−1.5 to 0 eV": 0.59, "−0.3 to 0 eV": 0.43, "0 to 0.3 eV": 0.22, "0 to 1.5 eV": 0.37}, "shares_at_the_fermi_level_percent": {"Se 4p": 52, "Nb 4d": 30, "Ir 5d": 16, "the rest": 3}, "states_at_the_fermi_level_per_eV_per_atom_of_its_element": {"Ir 5d": 0.35, "Nb 4d": 0.44, "Se 4p": 0.23}}, "ground_state": {"method": "r²SCAN+rVV10", "program": "our DFT code", "energy_above_hull_meV_per_atom": 102, "magnetic_order": "none"}, "notes_on_the_results": {"notes": ["Part of Nb 4d lies far down, among the s bands, which pull its lower mark down to −8.7 eV, and can pull its centre too, which comes out at −3.18 eV, so neither is given as a value.", "Within 1.5 eV of the Fermi level the density of states, per eV and atom and averaged over about 0.1 eV, is highest (0.96) at +1.45 eV. Unaveraged, it is under 0.002, as in a gap or a very light band, from about +0.27 to +0.77 eV."]}, "run_times": {"this_property": ["Our DFT code, r²SCAN+rVV10 single point with density of states (15 atoms, 210 k-points, 1,080-point k-mesh for the density of states): 3.7 min on 16 vCPUs (Intel Xeon)."]}}